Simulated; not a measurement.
{"formula": "Ga2VO4", "space_group": "Imma", "property": "surface energy and work function", "of": {"face": "(0 0 1)", "terminations": ["Ga, with 2 O at 0.84 Å beneath it as cut", "Ga2O4, with Ga at 1.13 Å beneath it as cut"]}, "method": {"name": "r²SCAN on a slab", "program": "dft", "known_error": "In our r²SCAN tests on four faces of Fe and Ni, work functions were 0.25 to 1.0 eV too low, and Fe's mean surface energy matched measurement; other magnets' are untested."}, "notes": ["The slab was started in the crystal's magnetic order, and no other was tried at the face.", "The surface stress is rough: in our test on one face of a metal, it went from 0.8 to 1.9 N/m with the mesh and the thickness.", "The moments are sizes, for each element's outermost atoms, however deep those lie. Each is within a sphere whose radius is about 0.4 of its atom's shortest bond, so a change in that bond at the face changes the value by that alone.", "The cut breaks 11.6 Ga–O (1.90 to 1.97 Å) and 5.8 V–O (2.10 Å) bonds per nm², for the two new faces together.", "The slab's two sides differ, so its energy and stress are their means, and any pair of numbers is in the order of the terminations.", "The slab's atoms weren't shaken in DFT, so any distortion that orders the orbitals at the face may have been missed. In our tests with a U on six faces whose ions have a choice of orbitals, shaking lowered two surface energies, by 12 and 23%.", "The slab is bare and stoichiometric. A learned potential (PET-OMat) chose its cut and starting positions, from which r²SCAN relaxed it, with its middle held. A reconstruction may have been missed, and no other thickness was tried.", "The remaining notes are on the crystal's structure and ground state.", "Without a U, r²SCAN can turn an insulating oxide or halide with moments into a metal.", "r²SCAN can give a metal moments that are too large, or that the real one lacks, and can choose the wrong order."], "caution": "Some of these results are doubtful; see the notes after them.", "values": {"mean_surface_energy_J_per_m2": 1.01, "work_function_eV": [3.49, 4.02], "mean_tensile_surface_stress_averaged_over_directions_N_per_m": 1.6, "outer_atoms_move_out_from_slab_middle_A": [{"Ga": 0.16}, {"O": -0.09, "Ga": -0.16}], "moment_within_spheres_of_topmost_atoms_μB": [{"V": {"least": 1.38, "greatest": 1.99}}, {"V": 1.73}], "their_moment_within_spheres_in_the_crystal_μB": [{"V": 2.08}, {"V": 2.08}]}, "structure": {"cell": {"a": 5.734, "b": 6.034, "c": 8.425}, "sites": [["Ga", "4a", 0, 0, 0], ["Ga", "4e", 0, 0.25, 0.6347], ["V", "4c", 0.25, 0.25, 0.25], ["O", "8h", 0, -0.0012, 0.2341], ["O", "8i", 0.2356, 0.25, 1.0005]], "relaxed_in": "r²SCAN", "starting_structure": "a calculated one from the Alexandria database", "slab": {"atoms": 56, "thickness_A": 16.8, "surface_cell": {"a": 5.73, "b": 6.03, "gamma": 90.0}}}, "ground_state": {"method": "r²SCAN", "program": "dft", "energy_above_hull_meV_per_atom": 73, "magnetic_order": "antiferromagnetic"}, "notes_on_the_results": {"notes": ["In r²SCAN+U (U = 1 eV on V) the crystal is a metal. Here it's relaxed and cut without the U, which our slabs keep only for closed shells, or for magnets with a clear gap. The slab's d or f electrons may still have settled in other orbitals than the crystal's, which isn't checked directly.", "Another cut of this face gives 0.96 J/m², as the mean of its two sides."]}, "run_times": {"this_property": ["The learned potential PET-OMat, first guess at the structure, which DFT may not use (28 atoms): 8 s on 4 vCPUs (Intel Xeon).", "The learned potential PET-OMat, screening and relaxations of candidate slabs, 4 runs: from 99 s (at most 96 atoms, 1 face) to 3.9 min (at most 155 atoms, 5 faces) on 16 vCPUs (AMD EPYC), summing to 10 min.", "r²SCAN relaxation in a fixed cell, 6 runs (spin-polarised, cell with vacuum): from 89 s (56 atoms, 42 k-points, 5 steps) to 9.7 min (84 atoms, 24 k-points, 7 steps) on 16 vCPUs (AMD EPYC), summing to 33 min.", "r²SCAN single point, 9 runs (spin-polarised): from 46 s (28 atoms, 720 k-points) to 8.7 min (84 atoms, 54 k-points, cell with vacuum) on 16 vCPUs (AMD EPYC), summing to 43 min.", "Together these used 23 vCPU-hours.", "These runs were for 6 cuts of its faces together."]}}